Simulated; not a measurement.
{"formula": "Se", "space_group": "C2/m", "property": "electric field gradients and quadrupole couplings", "method": {"name": "r²SCAN+rVV10", "program": "dft", "known_error": "In our tests on 74 crystals, 83 quadrupole couplings of various elements lay typically 10% from the measured ones, and within 25% four times in five, though small ones can be far off."}, "notes": ["The gradients are for atoms at rest. Vzz is the tensor's principal value of largest size. A site's number counts its element's sites in the structure's order."], "caution": "The crystal's structure or ground state is in some doubt; see the notes after the results.", "structure": {"cell": {"a": 8.136, "b": 3.72, "c": 5.059, "beta": 92.78}, "sites": [["Se", "2a", 0, 0, 0], ["Se", "4i", 0.395, 0, 0.3303]], "relaxed_in": "r²SCAN+rVV10", "starting_structure": "a calculated one from the Alexandria database"}, "values": {"sites": {"Se1": {"Vzz_1e21_V_per_m2": -66.7, "asymmetry": 0.07, "Vzz_axis": "at 88° to its shortest bond (to Se)"}, "Se2": {"Vzz_1e21_V_per_m2": 33.0, "asymmetry": 0.12, "Vzz_axis": "towards a neighbouring Se"}}}, "ground_state": {"method": "r²SCAN+rVV10", "program": "dft", "energy_above_hull_meV_per_atom": 86, "magnetic_order": "none"}, "notes_on_the_results": {"notes": ["By Löwdin's projections, Se1's p orbital along the axis of Vzz holds 1.84 electrons, and the two across it 1.07 each on average; Se2's p orbital along the axis of Vzz holds 1.08 electrons, and the two across it 1.48 each on average. These counts move charge from anions to cations, so they compare only between sites with like neighbours, and to about 0.03 electron. In our tests such counts followed large changes of a gradient, but not always those of about 10%.", "The remaining notes are on the crystal's structure and ground state.", "Another structure of this formula, a measured one (COD 9008579) in space group P3_221, whose strongest bonds, judged by their lengths, form chains, lies 86 meV per atom below the crystal.", "At its size, the gap in r²SCAN+rVV10 is typically 20 to 40% too narrow, by our tests, and can be under half the real one."]}, "run_times": {"this_property": ["r²SCAN+rVV10 single point with electric field gradients (3 atoms, 480 k-points): 10 s on 4 vCPUs (AMD EPYC).", "r²SCAN+rVV10 single point (3 atoms, 480 k-points): 9 s on 4 vCPUs (AMD EPYC).", "Together these used 76 vCPU-seconds."]}}